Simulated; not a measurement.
{"formula": "Zr2CoP", "space_group": "Amm2", "property": "relaxed structure and formation energy", "method": {"name": "r²SCAN", "program": "dft", "known_error": "On magnetic metals in our tests, it missed measured formation enthalpies by 0.08 eV per atom and volumes by 2% on average. Its competing phases and elements may have used any of our builds. Put on one zero, their energies agreed within 0.13 meV per atom in nine of ten, but about one magnetic run in fifty ended in another state."}, "notes": ["A learned potential took the relaxation's first steps, and DFT finished it. No distortion of lower symmetry was looked for, except any that an order of spins or orbitals brings, so the crystal may be unstable against one.", "The hull is built from a list of measured and predicted phases of these elements, in the same method. Most of those were relaxed by a learned potential and then loosely by DFT, which in a few left the potential's cell as it was.", "In our tests the cohesive energies of 22 transition metals missed by 0.4 eV per atom on average, and a compound carries its elements' errors in proportion.", "The states at the Fermi level are averaged over about 0.1 eV.", "A label such as Zr1 counts that element's sites, in the structure's order.", "The formation energy is relative to ω-Zr (lower in r²SCAN than its usual form), ferromagnetic fcc Co (lower in r²SCAN than its usual form) and black P (measured enthalpies usually start from red P or else from white P, which lies higher).", "r²SCAN puts the magnetic metals Cr, Fe and Co too low in energy beside many of their compounds, so one that has been made can seem unstable, most of all where that element is among its competing phases. In our tests, the formation energies of CoSb, Co₂P, Zr₂Co, HfCo₂, FeGe, FeSi and Cr₃Si lay about 0.1 to 0.2 eV per atom above measured ones, but those of Pt's alloys with Cr or Fe (CrPt₃, FePt, FePt₃ and Fe₃Pt) lay about as far below.", "A non-collinear magnetic order, of which none was calculated, may be lower.", "r²SCAN can give a metal moments that are too large, or that the real one lacks, and can choose the wrong order."], "caution": "Some of these results are doubtful; see the notes after them.", "structure": {"cell": {"a": 3.704, "b": 3.681, "c": 9.858}, "sites": [["Zr", "2a", 0, 0, 0], ["Zr", "2b", 0.5, 0, 0.2866], ["Co", "2a", 0, 0, 0.7252], ["P", "2b", 0.5, 0, 0.5727]], "relaxed_in": "r²SCAN", "before_relaxation": {"source": "a calculated one from the Alexandria database", "space_group": "Amm2", "cell": {"a": 3.722, "b": 3.625, "c": 9.904}, "sites": [["Zr", "2a", 0, 0, 0], ["Zr", "2b", 0.5, 0, 0.2918], ["Co", "2a", 0, 0, 0.7136], ["P", "2b", 0.5, 0, 0.5727]]}}, "values": {"formation_energy_eV_per_atom": -0.947, "energy_above_hull_meV_per_atom": 22, "cohesive_energy_eV_per_atom": 5.82, "band_gap_eV": 0.0, "states_at_fermi_level_per_eV_per_atom": 0.61, "unenhanced_sommerfeld_coefficient_mJ_per_K2_per_mol_of_atoms": 1.43, "density_g_per_cm3": 6.73, "volume_Å3_per_atom": 16.8, "magnetic_order": "antiferromagnetic", "kind_of_order_is_decided_in_this_method": true, "net_moment_μB_per_formula_unit": 0.0, "dimensions_of_bonding": 3, "is_polar": true, "nearest_neighbours_Å": {"Co–P": 2.39, "Zr–Co": 2.68, "Zr–P": 2.71}, "neighbours": {"Zr1": "4 P at 2.71 Å, 3 Co (1 at 2.71 and 2 at 2.88 Å) and 10 Zr at 3.35 to 3.70 Å", "Zr2": "4 Co at 2.68 Å, 3 P (2 at 2.80 and 1 at 2.82 Å) and 6 Zr (4 at 3.35 and 2 at 3.38 Å)", "Co": "2 P at 2.39 Å (102° apart) and 7 Zr (4 at 2.68, 1 at 2.71 and 2 at 2.88 Å)", "P": "2 Co at 2.39 Å (102° apart) and 7 Zr (4 at 2.71, 2 at 2.80 and 1 at 2.82 Å)"}, "shortest_distances_of_other_pairs_Å": {"Co–Co": 3.68}, "lowest_mixture_of_other_formulas": [{"formula": "Zr3P2", "space_group": "Pnma", "share_of_atoms": 0.417, "formation_energy_eV_per_atom": -1.387, "structure_is_by_analogy": true}, {"formula": "ZrCo", "space_group": "Pm-3m", "share_of_atoms": 0.333, "formation_energy_eV_per_atom": -0.318, "structure_is_from": "the Materials Project"}, {"formula": "ZrCoP", "space_group": "Pnma", "share_of_atoms": 0.25, "formation_energy_eV_per_atom": -1.141, "structure_is_from": "the Materials Project"}], "energy_above_that_mixture_meV_per_atom": 22}, "notes_on_the_results": {"notes": ["Through its 4 P, Zr1 shares edges with 6 Zr, and corners with 12 Zr (Zr–P–Zr 75 to 149°). Through its 3 P, Zr2 shares edges with 2 Zr, and corners with 14 Zr (Zr–P–Zr 75 to 139°). That count leaves out Co.", "Another structure of this formula, one from the Materials Project in space group P2_1/m, lies 11 meV per atom below the crystal. That structure has a formation energy of −0.958 eV per atom and 16.7 Å³ per atom, and is listed with 8 atoms in its primitive cell. On its own mesh of k-points, that structure's gap is zero in r²SCAN (a full calculation may find another magnetic order, and a gap that differs by about 1 eV). The Materials Project or the COD lists a sample in that space group.", "Against the structure on which the magnetic orders were first compared, the lowest one's relaxation strains the crystal by up to 1.2% and shifts atoms by up to 0.05 Å."]}, "run_times": {"relaxation_and_ground_state": ["The learned potential PET-OMat, first guess at the structure, which DFT may not use (4 atoms): 8 s on 4 vCPUs (Intel Xeon).", "r²SCAN single point, 8 runs: from 10 s (4 atoms, 672 k-points, light settings) to 57 s (8 atoms, 384 k-points, spin-polarised, light settings) on 4 vCPUs, summing to 4.8 min.", "r²SCAN single point, 5 runs (spin-polarised): from 8 s (8 atoms, 336 k-points, light settings) to 64 s (8 atoms, 1,600 k-points) on 16 vCPUs (AMD EPYC), summing to 2.0 min.", "r²SCAN relaxation, 4 runs (spin-polarised): from 18 s (4 atoms, 560 k-points, 8 steps) to 35 s (4 atoms, 3,200 k-points, 4 steps) on 16 vCPUs, summing to 1.9 min.", "r²SCAN single point with band energies (8 atoms, 1,600 k-points, bands at 447 k-points, spin-polarised): 72 s on 16 vCPUs (AMD EPYC).", "Together these used 1.7 vCPU-hours."]}}